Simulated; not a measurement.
{"material": "amorphous SiO₂/largely crystalline HfO₂ with an oxide layer of 50% Lu and 50% Sc", "family": "dipole layers between amorphous silica and largely crystalline hafnia", "design": {"dopant": "Sc", "codopant": "Lu", "share": 50}, "added_cations_1e14_per_cm2": {"Lu": 3.63, "Sc": 3.63}, "method": "Learned potentials made this structure. NEP89 quenched the two films, and PET-MAD relaxed them, and then, with every mass set to 25 u, melted the middle of the stack at 5000 K, held it at 3200 K for 4.5 ps, cooled it to 1400 K in 9 ps and then to 100 K, and relaxed it. r²SCAN at 500 eV (PAW, Γ point, dipole correction) then relaxed it for up to 12 steps, towards 0.12 eV/Å. Atoms tagged 0 stayed where the potentials put them, and those tagged 2 moved as one body. The undoped stacks' and crystalline oxides' values were calculated beforehand in the DFT code, with the same PAW files. A threshold shift is the vacuum step of a blank, which is the same stack with a layer of HfO₂, less this stack's.", "check_against_measurements": "This method missed its check: for six elements, differences between mean shifts were 0.32 V off, where 0.25 was allowed and predicting no change gives 0.44. That supports a large change's direction, and not its size. The other quantities are unchecked. No measured shift was compared for Lu. Measured with Sc alone, in other stacks: −0.05 V for a whole film of its oxide, with fixed charge taken out (Adachi et al., ECS Transactions 11(4), 157, 2007).", "limits": "There is no silicon channel, gate metal or fixed charge, and the layer was put at the interface by hand. The potentials have no explicit long-range electrostatics. PET-MAD's energies favour large dipoles more than r²SCAN's do, so it probably exaggerates differences between layers. The slab's free faces can set its gap. The melt's height is fixed by an assumed volume for each oxide, which the added thickness mostly repeats.", "note": "This is one small glass. Its step scatters from glass to glass by 0.6 to 1.2 V, depending on the layer, so only the mean of many is a prediction. A state's shares are as the DFT code divides it among the atoms, and another division would give other shares.", "zero_of_the_shifts": "The blank only adds HfO₂ to HfO₂, which should shift nothing, yet its vacuum step lies 0.26 ± 0.05 V from that of the stack with no layer, for an unknown cause. So the zero of these shifts is unsure by about that much, and those from the blank were mostly more negative than the measured ones. This layer's mean shift is negative from the blank and positive from the stack with no layer, so the calculation doesn't show which way it moves a threshold.", "threshold_shift_of_all_cells_V": {"mean": -0.151, "standard_error": 0.079, "cells": 128, "mean_from_the_stack_with_no_layer": 0.113}, "r2SCAN": {"vacuum_step_hafnia_less_silica_eV": -0.968, "slab_gap_eV": 2.896, "highest_filled_state_shares": {"O": 0.88, "Si": 0.02, "Hf": 0.01, "Lu": 0.09, "Sc": 0.0}, "lowest_empty_state_shares": {"O": 0.43, "Si": 0.57, "Hf": 0.0, "Lu": 0.0, "Sc": 0.0}, "threshold_shift_V": 0.201, "largest_force_left_eV_per_angstrom": 0.096, "dopants": {"Lu": {"effective_coordination_number": 5.88, "oxygen_bond_angstrom": 2.221, "share_of_its_oxygens_on_Si": 0.5, "share_of_its_oxygens_on_Hf": 0.71}, "Sc": {"effective_coordination_number": 5.64, "oxygen_bond_angstrom": 2.118, "share_of_its_oxygens_on_Si": 0.27, "share_of_its_oxygens_on_Hf": 0.86}}, "Si_O_Si_bridges": 39, "oxygens_on_one_Si": 18, "O_O_bonds": 0}, "structure_from_the_learned_potentials": {"cell_angstrom": [10.5, 10.5, 29.0], "elements": "O Si Si O O Si Si O O Si O O O O O O Si Si O O O O O Si O O O O O Si O O Si Si Si O O O O O Si O Si O O Si O Si O O O O O O Si Si Si O Si O Si O O O O O Si Si Si O O O O O Hf O O O O O Hf O Hf O Hf O O O O Hf O O O O O Hf O Hf Hf O Hf O O Hf Hf O O O O Hf O O Hf O O Hf Hf O Hf Hf O Hf Hf O O O Hf O O O O Hf O Hf O O Hf Hf O O O O O O Lu Sc O O O O Lu Sc O O O O O O Sc O O Lu Lu Sc", "tags": "10001001011011011111001100001111101001110010110010011001110010110010011122221221212122121122222112222121121211221221121211111121211221122211111111111111111111111111", "positions_angstrom": [[3.347, 4.409, 10.013], [0.858, 0.258, 6.816], [0.683, 7.931, 6.468], [0.767, 7.976, 8.098], [3.998, 1.16, 15.794], [5.648, 7.048, 6.723], [1.409, 3.101, 6.881], [1.669, 6.289, 12.812], [6.904, 7.275, 5.67], [1.63, 1.868, 12.456], [6.227, 0.109, 12.23], [8.52, 2.298, 8.344], [2.946, 1.944, 13.41], [4.762, 9.69, 14.141], [2.857, 6.079, 8.188], [1.05, 0.385, 12.318], [4.338, 4.406, 18.658], [3.604, 2.413, 14.844], [8.539, 9.602, 11.186], [6.663, 1.173, 14.689], [10.346, 3.455, 6.623], [1.143, 9.414, 5.934], [0.895, 4.67, 10.6], [6.267, 10.358, 13.835], [4.306, 6.373, 6.067], [8.108, 4.556, 7.122], [7.948, 8.412, 7.755], [8.141, 2.042, 5.87], [4.267, 7.708, 15.808], [7.856, 2.735, 9.801], [6.527, 7.491, 11.935], [0.347, 9.378, 10.594], [6.327, 6.268, 10.862], [8.178, 8.204, 6.134], [9.281, 2.661, 12.508], [1.36, 10.481, 8.339], [1.685, 6.778, 5.94], [2.032, 2.332, 10.959], [6.383, 9.491, 9.753], [9.92, 9.199, 13.235], [8.206, 0.493, 6.424], [6.148, 6.028, 7.871], [1.155, 6.847, 14.259], [6.993, 0.261, 7.519], [0.636, 6.27, 17.998], [10.025, 10.203, 11.966], [1.627, 2.932, 8.468], [8.802, 3.104, 6.947], [8.908, 3.201, 10.986], [5.395, 8.51, 7.452], [6.852, 3.969, 9.373], [4.798, 3.495, 14.725], [4.854, 6.549, 10.124], [9.749, 0.4, 6.938], [2.838, 5.842, 6.594], [1.944, 3.592, 9.967], [7.121, 10.389, 10.915], [6.339, 4.914, 11.709], [6.639, 9.308, 8.187], [1.596, 1.596, 6.248], [0.982, 6.172, 11.323], [2.412, 4.269, 6.308], [1.916, 5.971, 15.362], [7.175, 1.382, 10.287], [9.667, 7.594, 5.945], [8.064, 9.692, 5.429], [3.402, 6.016, 9.723], [0.899, 9.18, 9.189], [7.376, 5.182, 8.439], [7.606, 6.237, 9.741], [10.034, 6.79, 11.366], [2.197, 6.907, 10.425], [4.513, 6.236, 21.759], [4.183, 7.986, 23.57], [3.035, 9.736, 23.144], [6.992, 4.486, 23.524], [7.319, 4.351, 15.818], [9.436, 7.989, 23.567], [7.035, 9.74, 21.565], [8.734, 6.057, 17.836], [0.371, 0.987, 22.038], [9.298, 8.029, 16.286], [5.628, 4.486, 22.046], [8.255, 4.505, 19.662], [3.038, 2.736, 23.142], [1.74, 4.492, 23.52], [0.685, 0.862, 19.854], [7.041, 6.23, 21.563], [2.511, 3.431, 15.52], [7.056, 9.583, 19.456], [4.511, 2.736, 21.751], [4.509, 9.739, 21.76], [9.762, 6.24, 21.755], [1.738, 0.987, 23.51], [9.435, 4.492, 23.571], [9.813, 8.007, 18.217], [9.162, 1.062, 12.375], [8.291, 6.237, 23.147], [5.626, 0.989, 22.049], [9.433, 0.982, 23.566], [8.289, 2.738, 23.153], [3.152, 7.817, 19.121], [1.785, 2.74, 21.558], [9.89, 4.371, 18.326], [4.731, 7.95, 17.761], [7.041, 2.737, 21.566], [0.84, 2.671, 17.751], [9.761, 2.741, 21.762], [1.46, 0.53, 15.372], [7.712, 2.392, 15.857], [9.755, 9.737, 21.749], [6.994, 7.986, 23.516], [3.704, 5.295, 15.492], [1.785, 9.734, 21.557], [1.79, 6.236, 21.558], [7.124, 2.778, 19.327], [7.226, 6.289, 19.323], [4.18, 0.991, 23.57], [3.061, 9.741, 15.392], [3.037, 6.236, 23.145], [4.138, 5.512, 17.49], [2.058, 9.672, 19.26], [1.872, 6.291, 19.503], [4.742, 5.929, 13.959], [0.626, 4.473, 19.918], [5.81, 9.68, 17.877], [0.376, 4.491, 22.043], [3.166, 4.7, 19.72], [1.742, 7.989, 23.515], [8.854, 2.507, 18.406], [0.682, 8.034, 19.926], [8.289, 9.736, 23.146], [6.992, 0.991, 23.525], [8.716, 5.965, 15.751], [5.814, 7.928, 19.912], [4.182, 4.482, 23.565], [0.375, 7.99, 22.04], [5.624, 7.988, 22.046], [7.412, 6.446, 14.267], [6.203, 0.996, 19.875], [5.75, 4.484, 19.53], [0.651, 9.591, 17.754], [8.382, 7.888, 19.66], [3.31, 9.67, 17.356], [8.59, 7.61, 12.677], [0.641, 2.634, 15.753], [8.687, 10.022, 18.433], [4.034, 2.91, 18.195], [7.231, 9.09, 14.138], [1.554, 8.408, 14.696], [2.175, 2.585, 19.452], [10.078, 0.907, 18.145], [10.05, 6.553, 14.278], [6.364, 6.848, 17.629], [0.389, 2.841, 13.036], [6.482, 2.148, 17.468], [3.305, 0.732, 19.374], [9.882, 4.231, 16.202], [5.674, 7.676, 14.069], [8.324, 3.216, 13.674], [9.463, 1.279, 16.002], [6.444, 4.524, 13.698], [10.24, 9.714, 15.259], [4.678, 0.936, 17.822]]}, "structure_after_r2SCAN": {"cell_angstrom": [10.5, 10.5, 29.0], "elements": "O Si Si O O Si Si O O Si O O O O O O Si Si O O O O O Si O O O O O Si O O Si Si Si O O O O O Si O Si O O Si O Si O O O O O O Si Si Si O Si O Si O O O O O Si Si Si O O O O O Hf O O O O O Hf O Hf O Hf O O O O Hf O O O O O Hf O Hf Hf O Hf O O Hf Hf O O O O Hf O O Hf O O Hf Hf O Hf Hf O Hf Hf O O O Hf O O O O Hf O Hf O O Hf Hf O O O O O O Lu Sc O O O O Lu Sc O O O O O O Sc O O Lu Lu Sc", "tags": "10001001011011011111001100001111101001110010110010011001110010110010011122221221212122121122222112222121121211221221121211111121211221122211111111111111111111111111", "positions_angstrom": [[3.311, 4.362, 10.034], [0.858, 0.258, 6.816], [0.683, 7.931, 6.468], [0.767, 7.976, 8.098], [3.919, 0.839, 15.699], [5.648, 7.048, 6.723], [1.409, 3.101, 6.881], [1.609, 6.049, 12.724], [6.904, 7.275, 5.67], [1.578, 1.72, 12.408], [6.177, -0.004, 12.233], [8.52, 2.298, 8.344], [2.896, 1.715, 13.354], [4.732, 9.402, 14.098], [2.857, 6.079, 8.188], [0.98, 0.253, 12.26], [4.205, 4.002, 18.534], [3.526, 2.137, 14.814], [8.467, 9.517, 11.135], [6.629, 0.92, 14.689], [10.346, 3.455, 6.623], [1.143, 9.414, 5.934], [0.82, 4.613, 10.497], [6.229, 10.12, 13.819], [4.306, 6.373, 6.067], [8.108, 4.556, 7.122], [7.948, 8.412, 7.755], [8.141, 2.042, 5.87], [4.154, 7.303, 15.69], [7.832, 2.709, 9.8], [6.447, 7.381, 11.921], [0.264, 9.31, 10.552], [6.29, 6.174, 10.84], [8.178, 8.204, 6.134], [9.248, 2.526, 12.484], [1.36, 10.481, 8.339], [1.685, 6.778, 5.94], [1.981, 2.271, 10.946], [6.317, 9.489, 9.735], [9.861, 9.027, 13.158], [8.206, 0.493, 6.424], [6.148, 6.028, 7.871], [1.063, 6.544, 14.17], [6.993, 0.261, 7.519], [0.54, 5.829, 17.837], [9.95, 10.074, 11.923], [1.627, 2.932, 8.468], [8.802, 3.104, 6.947], [8.904, 3.125, 10.983], [5.395, 8.51, 7.452], [6.852, 3.969, 9.373], [4.701, 3.229, 14.679], [4.835, 6.47, 10.099], [9.749, 0.4, 6.938], [2.838, 5.842, 6.594], [1.913, 3.54, 9.966], [7.076, 10.35, 10.91], [6.349, 4.81, 11.664], [6.639, 9.308, 8.187], [1.596, 1.596, 6.248], [0.93, 6.09, 11.238], [2.412, 4.269, 6.308], [1.794, 5.621, 15.249], [7.126, 1.364, 10.301], [9.667, 7.594, 5.945], [8.064, 9.692, 5.429], [3.372, 5.962, 9.723], [0.899, 9.18, 9.189], [7.376, 5.182, 8.439], [7.594, 6.223, 9.745], [10.012, 6.758, 11.275], [2.174, 6.854, 10.422], [4.394, 5.788, 21.598], [4.064, 7.537, 23.409], [2.915, 9.287, 22.984], [6.873, 4.037, 23.363], [7.168, 4.07, 15.765], [9.317, 7.54, 23.407], [6.916, 9.291, 21.404], [8.64, 5.67, 17.718], [0.252, 0.538, 21.877], [9.176, 7.649, 16.176], [5.508, 4.037, 21.885], [8.151, 4.069, 19.506], [2.918, 2.287, 22.981], [1.621, 4.043, 23.36], [0.562, 0.434, 19.698], [6.921, 5.782, 21.402], [2.418, 3.116, 15.5], [6.941, 9.161, 19.301], [4.392, 2.288, 21.59], [4.39, 9.29, 21.599], [9.643, 5.791, 21.594], [1.619, 0.538, 23.35], [9.316, 4.043, 23.41], [9.699, 7.594, 18.099], [9.102, 0.938, 12.331], [8.172, 5.788, 22.987], [5.506, 0.54, 21.888], [9.314, 0.533, 23.405], [8.17, 2.289, 22.992], [3.028, 7.42, 18.989], [1.666, 2.292, 21.397], [9.781, 3.965, 18.178], [4.623, 7.547, 17.645], [6.922, 2.288, 21.405], [0.699, 2.285, 17.63], [9.642, 2.292, 21.601], [1.39, 0.216, 15.269], [7.695, 2.144, 15.859], [9.636, 9.288, 21.588], [6.875, 7.537, 23.355], [3.617, 5.041, 15.375], [1.666, 9.285, 21.396], [1.67, 5.787, 21.397], [6.996, 2.366, 19.182], [7.111, 5.861, 19.163], [4.061, 0.542, 23.409], [2.971, 9.432, 15.273], [2.918, 5.787, 22.985], [3.973, 5.158, 17.42], [1.943, 9.266, 19.099], [1.779, 5.864, 19.339], [4.657, 5.645, 13.82], [0.509, 4.047, 19.767], [5.709, 9.27, 17.718], [0.257, 4.042, 21.882], [3.056, 4.267, 19.632], [1.623, 7.54, 23.354], [8.672, 2.114, 18.126], [0.565, 7.593, 19.765], [8.17, 9.287, 22.986], [6.872, 0.542, 23.364], [8.613, 5.618, 15.632], [5.688, 7.495, 19.744], [4.063, 4.033, 23.404], [0.256, 7.541, 21.879], [5.504, 7.539, 21.885], [7.32, 6.166, 14.177], [6.076, 0.564, 19.712], [5.631, 4.061, 19.383], [0.532, 9.193, 17.588], [8.253, 7.468, 19.52], [3.2, 9.284, 17.223], [8.528, 7.421, 12.631], [0.565, 2.25, 15.615], [8.583, 9.625, 18.328], [3.893, 2.514, 18.058], [7.198, 8.848, 14.081], [1.463, 8.091, 14.614], [2.052, 2.172, 19.3], [9.958, 0.515, 17.992], [9.956, 6.256, 14.152], [6.253, 6.434, 17.472], [0.348, 2.683, 13.033], [6.315, 1.815, 17.354], [3.19, 0.314, 19.245], [9.702, 3.792, 16.057], [5.616, 7.394, 13.975], [8.264, 3.042, 13.635], [9.405, 0.898, 15.876], [6.342, 4.228, 13.622], [10.145, 9.377, 15.212], [4.586, 0.548, 17.71]]}, "run_times": ["melt and quench of 2 cells with the learned potential PET-MAD, 64 runs (164 atoms): 2,068 to 5,318 s each on 4 vCPUs (AMD EPYC, Intel Xeon).", "r²SCAN relaxation, 128 runs (164 atoms): 130 to 958 s each on 16 vCPUs (AMD EPYC, Intel Xeon).", "HSE06 single point, 4 runs (164 atoms): 495 to 709 s each on 16 vCPUs (AMD EPYC)."]}